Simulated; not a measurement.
{"formula": "RbMnCl3·2H2O", "space_group": "P-1", "property": "dielectric response", "method": {"name": "r²SCAN+U (U = 1.7 eV on Mn) finite displacements for the vibrations and the Born charges, by forces and Berry phases, and HSE06 perturbation theory for the electronic permittivity, at 0 K, in its magnetic order", "program": "dft", "known_error": "In our tests of this method on magnetic insulators in which HSE06 gave a value, most of them with a U, the electronic permittivity was typically 5% from the measured one (12 crystals, whose mean errors reached 10%), and the static one typically 7% (15, many measured at room temperature, whose mean errors reached 21%), but no tested crystal was molecular or hydrogen-bonded."}, "notes": ["Harmonic stretches of bonds to H lie several per cent above the real ones.", "The indices and the reflectance, at normal incidence, hold well below the gap and above the vibrations, and the polarisability is by Clausius and Mossotti's relation. A single permittivity is a mean over directions, and the single index and the reflectance follow from the mean electronic permittivity. The principal indices are listed lowest first, and the birefringence is their spread.", "Tensors have x along a and y in the plane of a and b, and a Born tensor is that of the atom at its site's listed position, with a row for each direction of the field. An element's sites are numbered in the structure's order.", "The listed frequencies are harmonic, at Γ and transverse, with each degenerate set given once, and a negative one is imaginary. Stability away from Γ wasn't calculated.", "The remaining notes are on the crystal's structure and ground state.", "In our tests on five chlorides and bromides, the gap in r²SCAN with a U was up to 1.5 eV too narrow.", "r²SCAN+U can choose the wrong magnetic order, or give one to a crystal that really has none."], "caution": "Some of these results are doubtful; see the notes after them.", "values": {"static_permittivity": null, "electronic_permittivity": 2.59, "ionic_permittivity": null, "refractive_index": 1.61, "principal_refractive_indices": [1.577, 1.592, 1.655], "birefringence": 0.078, "reflectance_below_the_gap": 0.054, "electronic_polarisability_Å3_per_formula_unit": 14.8, "static_permittivity_tensor": null, "electronic_permittivity_tensor": [[2.62, 0.06, -0.11], [0.06, 2.55, -0.03], [-0.11, -0.03, 2.59]], "born_charges_e": [{"site": "Rb", "mean": 1.23, "tensor": [[1.25, -0.01, 0], [-0.01, 1.21, -0.01], [0.01, -0.03, 1.24]]}, {"site": "Mn", "mean": 2.26, "tensor": [[2.27, 0.02, -0.17], [-0.02, 2.26, 0.09], [-0.17, 0.07, 2.27]]}, {"site": "O1", "mean": -1.17, "tensor": [[-1.29, -0.02, -0.08], [-0.02, -1.06, 0.32], [-0.01, 0.25, -1.18]]}, {"site": "O2", "mean": -1.16, "tensor": [[-1.26, 0, 0.05], [-0.01, -0.94, 0.22], [-0.03, 0.24, -1.27]]}, {"site": "H1", "mean": 0.56, "tensor": [[1.02, 0.1, -0.05], [0.1, 0.36, 0.05], [-0.05, 0.06, 0.3]]}, {"site": "H2", "mean": 0.55, "tensor": [[0.93, 0.05, -0.03], [0.07, 0.38, 0.06], [0, 0.06, 0.34]]}, {"site": "H3", "mean": 0.61, "tensor": [[0.34, 0.13, -0.21], [0.12, 0.52, -0.29], [-0.21, -0.3, 0.97]]}, {"site": "H4", "mean": 0.6, "tensor": [[0.3, 0.08, -0.14], [0.12, 0.7, -0.44], [-0.18, -0.36, 0.82]]}, {"site": "Cl1", "mean": -1.19, "tensor": [[-1.3, -0.15, 0.26], [-0.15, -1.02, 0.19], [0.28, 0.21, -1.25]]}, {"site": "Cl2", "mean": -1.15, "tensor": [[-1.29, -0.13, 0.27], [-0.15, -1.07, -0.15], [0.26, -0.16, -1.09]]}, {"site": "Cl3", "mean": -1.15, "tensor": [[-0.97, -0.07, 0.09], [-0.05, -1.33, -0.03], [0.09, -0.03, -1.14]]}], "infrared_active_frequencies_cm-1": [25, 47, 76, 77, 97, 102, 125, 139, 144, 147, 157, 173, 188, 201, 209, 228, 312, 357, 391, 402, 519, 538, 585, 604, 1619, 1630, 3472, 3521, 3601, 3635], "permittivity_that_each_adds": null, "other_optical_frequencies_cm-1": [-13, 44, 53, 65, 80, 81, 92, 106, 112, 118, 120, 131, 155, 159, 175, 184, 192, 218, 231, 327, 356, 410, 475, 510, 571, 580, 614, 1636, 1646, 3467, 3515, 3598, 3623], "highest_polar_longitudinal_frequency_cm-1": 3659}, "structure": {"cell": {"a": 6.579, "b": 7.024, "c": 8.997, "alpha": 91.91, "beta": 108.27, "gamma": 113.06}, "sites": [["Rb", "2i", 0.24, 0.0642, 0.3291], ["Mn", "2i", 0.4989, 0.3309, 0.8308], ["O", "2i", 0.2487, 0.7523, 0.999], ["O", "2i", 0.2439, 0.4251, 0.6701], ["H", "2i", 0.0866, 0.7164, 0.9907], ["H", "2i", 0.1239, 0.4544, 0.694], ["H", "2i", 0.2491, 0.4735, 0.5704], ["H", "2i", 0.2687, 0.8158, 0.9065], ["Cl", "2i", 0.2601, 0.5801, 0.3465], ["Cl", "2i", 0.2545, 0.2816, 0.0085], ["Cl", "2i", 0.2728, 0.9533, 0.693]], "relaxed_in": "r²SCAN+U (U = 1.7 eV on Mn)", "starting_structure": "a measured one from the Crystallography Open Database"}, "ground_state": {"method": "r²SCAN+U", "program": "dft", "energy_above_hull_meV_per_atom": 0, "magnetic_order": "antiferromagnetic"}, "notes_on_the_results": {"notes": ["Those differ slightly, which adds to the error of any difference between the runs, and can by itself fail a check.", "Perturbation theory here doesn't take r²SCAN with spin, so the electronic permittivity is HSE06's, on the same structure. The field's k-mesh was a little too coarse. So HSE06's response is corrected by half of the change that PBEsol+U shows from that mesh to a converged one, since HSE06's electronic permittivity changed by about that share in our tests. Uncorrected, the mean electronic permittivity is 2.58.", "The static permittivity is too unsure to count as a result. A polar vibration, at 25 cm⁻¹, is too near zero to tell whether the crystal would distort, since for such a vibration a real frequency under 28 cm⁻¹ can't be told from an imaginary one. As calculated, the static permittivity would be principal values of 5.22, 8.59 and 15.1, with a mean of 9.63.", "The lowest optical vibration's kinetic energy is 40% Rb, 33% Cl and 25% O, and the highest one's 93% H.", "By site, the lowest vibration's kinetic energy is 40% Rb, 16% Cl3, 13% Cl2, 13% O2 and 12% O1.", "The structure's symmetry forbids piezoelectricity.", "For comparison, the crystal was relaxed again and calculated wholly in PBEsol, with a U of 3.9 eV on Mn. Its volume there is 0.7% smaller. Its gap on the k-mesh is then 4.09 eV. That gives a mean electronic permittivity of 2.78 and a static one of 7.02, with the lowest vibration at 35 cm⁻¹. That relaxation, and any run in PBEsol with phonons or Berry phases, count in this record's times, but not in its values."]}, "run_times": {"this_property": ["r²SCAN+U finite-difference Γ-point phonons with their ground state (44 atoms, 18 k-points, spin-polarised): 19 min on 16 vCPUs (AMD EPYC).", "r²SCAN+U single point with Berry-phase polarisation, 67 runs (44 atoms, 24 k-points, spin-polarised): 17 to 49 s each on 16 vCPUs (AMD EPYC), summing to 40 min.", "HSE06 single point (44 atoms, 6 k-points, spin-polarised): 51 s on 16 vCPUs (AMD EPYC).", "HSE06 DFPT permittivity and Born charges with their ground state (44 atoms, 6 k-points, spin-polarised): 33 min on 32 vCPUs (AMD EPYC).", "PBEsol+U single point, 3 runs (44 atoms, spin-polarised): from 14 s (18 k-points) to 32 s (72 k-points) on 16 vCPUs (AMD EPYC), summing to 76 s.", "PBEsol+U single point with band energies, 4 runs (44 atoms, spin-polarised): from 28 s (60 k-points, bands at 36 k-points) to 71 s (72 k-points, bands at 94 k-points) on 16 vCPUs (AMD EPYC), summing to 3.6 min.", "PBEsol+U DFPT permittivity and Born charges with their ground state (44 atoms, 6 k-points, spin-polarised): 2.3 min on 16 vCPUs (AMD EPYC).", "PBEsol+U DFPT permittivity and Born charges with their ground state (44 atoms, 18 k-points, further k-points of its own for the field's response, spin-polarised): 89 s on 16 vCPUs (AMD EPYC).", "PBEsol+U relaxation, 2 runs (44 atoms, 18 k-points, spin-polarised): 16 s (2 steps) and 45 s (16 steps) on 16 vCPUs (AMD EPYC).", "PBEsol+U DFPT Γ-point phonons, permittivity and Born charges with their ground state (44 atoms, 18 k-points, further k-points of its own for the field's response, spin-polarised): 2.4 min on 16 vCPUs (AMD EPYC).", "Together these used 37 vCPU-hours."]}}